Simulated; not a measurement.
{"formula": "EuF2", "space_group": "Fm-3m", "property": "the electronic and static permittivities, Born charges and optical vibrations at Γ", "method": {"name": "the dielectric response, starting from the crystal as relaxed in r²SCAN+D3", "program": "our DFT code", "run_in": "PBEsol+U", "as_run": ["In r²SCAN+D3 the gap is under 0.3 eV, so the crystal was relaxed again in PBEsol+U, with a U of 8.8 eV on Eu. Its cell is then 0.8% larger, and its gap on the k-mesh is 3.59 eV."], "in_general": "Perturbation theory gives the electronic permittivity and, except in most magnets, the Born charges. Where it can't take the ground state's functional, another stands in. Harmonic vibrations give the ions' part. Against measurements, r²SCAN's electronic permittivity was typically 5% off (HSE06's 2%), at worst 31% high or 66% low, and the top frequency 3%. Across 120 crystals, r²SCAN's static permittivity was typically 4% off below 20, and 21% above. Our DFT code gives the electrons' response and force constants. A repeat uses VASP. Our own scripts take slopes where runs give only forces or Berry phases, impose symmetry and sum rules, find the modes, and apply Gonze and Lee's formulas.", "caveats": ["In our tests on other crystals, without a U, PBEsol's electronic permittivity was typically 10% above measurement, and more at narrow gaps.", "The ground state's runs didn't search the filling of the open d or f shell, so a state of lower energy, perhaps with a gap, may have been missed."]}, "notes": ["Our DFT code calculated the response to a field and the vibrations at Γ by perturbation theory in PBEsol+U, for the relaxed crystal, in its magnetic order."], "structure": {"cell": {"a": 5.788}, "sites": [["Eu", "4a", 0, 0, 0], ["F", "8c", 0.25, 0.25, 0.25]], "relaxed_in": "r²SCAN+D3", "starting_structure": "a measured one from the Crystallography Open Database"}, "values": {"electronic_permittivity": 2.53, "static_permittivity": 8.6, "refractive_index": 1.591, "birefringence": 0, "lowest_optical_vibration_at_Γ_in_cm⁻¹": 190, "highest_vibration_at_Γ_without_the_longitudinal_shift_in_cm⁻¹": 282, "highest_vibration_at_Γ_with_the_longitudinal_shift_in_cm⁻¹": 348}, "notes_on_the_results": {"notes": ["In r²SCAN+D3 the gap is under 0.3 eV, so the crystal was relaxed again in PBEsol+U, with a U of 8.8 eV on Eu. Its cell is then 0.8% larger, and its gap on the k-mesh is 3.59 eV. In our tests on other crystals, without a U, PBEsol's electronic permittivity was typically 10% above measurement, and more at narrow gaps.", "Electronic permittivity ε∞, with the ions held: 2.53. Well below the gap and above the vibrations, the mean gives a refractive index of 1.591.", "Born charges in e, as means over directions: Eu +2.55, F −1.28.", "Static permittivity, with the ions free and the cell held: 8.55. The ions' part comes from the vibration at 190 cm⁻¹, whose kinetic energy is 80% F and 20% Eu.", "Optical vibrations at Γ, without the longitudinal shift, in cm⁻¹: 190* (×3), 282 (×3). Those marked * are infrared-active. The lowest one's kinetic energy is 80% F and 20% Eu, and the highest one's 100% F. With the field that a long polar wave brings, the highest frequency in any direction is 348 cm⁻¹, and that vibration's kinetic energy is 80% F and 20% Eu."]}, "run_times": {"this_calculation": ["Our DFT code, PBEsol+U single point, 2 runs (3 atoms, spin-polarised): 2 s (6×6×6 k-mesh) and 3 s (9×9×9 k-mesh) on 4 vCPUs (Intel Xeon).", "Our DFT code, PBEsol+U relaxation (3 atoms, 6×6×6 k-mesh, spin-polarised, 4 steps): 5 s on 4 vCPUs (Intel Xeon).", "Our DFT code, PBEsol+U single point with band energies, 2 runs (3 atoms, 9×9×9 k-mesh, spin-polarised): 3 s (bands at 6 k-points) and 4 s (bands at 47 k-points) on 4 vCPUs (Intel Xeon).", "Our DFT code, PBEsol+U DFPT Γ-point phonons, permittivity and Born charges with their ground state (3 atoms, 6×6×6 k-mesh, spin-polarised): 13 s on 4 vCPUs (Intel Xeon).", "Together these used 2.0 vCPU-minutes."]}}